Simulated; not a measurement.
{"formula": "CaS", "space_group": "Fm-3m", "property": "point defect", "of": {"defect": "Li on Ca's site"}, "method": {"name": "HSE06 supercell at one k-point, with the atoms held where r²SCAN left them after a search in PBEsol, and corrected for its size", "program": "VASP 6.6.1, with our DFT code for the band gap and the permittivities, and pydefect 0.10.1 for the correction", "known_error": "Only two deep acceptors' levels were checked, which were 0.06 and 0.13 eV deeper than measured; it binds localised holes less deeply than our study in r²SCAN, by up to 2 eV in the widest gaps."}, "notes": ["Charges from +1 to −1 were calculated, in a supercell of 54 atoms whose images lie 12.1 Å apart. There, at one mean-value k-point, away from Γ, VASP relaxed ten defect structures with PBEsol, and then, with r²SCAN, the best at each charge that the defect held. A relaxation stops, often at its first step in the second functional, once it is predicted to gain under 4 meV more in the first or 8 meV in the second, and that gain is counted. One that runs out of steps may have up to 50 meV left. The size correction (after Kumagai and Oba) uses a static permittivity of 10.8.", "This Li has no valence electron left to give once the defect's charge is −1, so at +1 the further holes are on the host's atoms. Only the nearest neighbours are listed, so longer bonds may be left out.", "The remaining notes are on the crystal's structure and ground state.", "The gap in r²SCAN is typically 20 to 30% too narrow, by our tests."], "caution": "Some of these results are doubtful; see the notes after them.", "structure": {"cell": {"a": 5.696}, "sites": [["Ca", "4a", 0, 0, 0], ["S", "4b", 0.5, 0.5, 0.5]], "relaxed_in": "r²SCAN", "starting_structure": "a measured one from the Crystallography Open Database"}, "values": {"host_band_gap_eV": 3.42, "stable_charges": null, "transition_levels": [{"charges": "+1/-1", "above_valence_band_eV": null, "below_conduction_band_eV": null}]}, "ground_state": {"method": "r²SCAN", "program": "our DFT code", "energy_above_hull_meV_per_atom": 0, "magnetic_order": "none"}, "notes_on_the_results": {"notes": ["VASP then ran HSE06 on three of the defect's structures and on the perfect cell, with the atoms held. Those are the states that were stable in r²SCAN or might become so, and the hybrid hasn't tested any other charge. The valence-band top is the perfect cell's highest level, moved by r²SCAN's step from its k-point to the true top, and the gap of 3.4 eV is HSE06's by our DFT code.", "As the Fermi level rises through the gap, the defect's charge seems to go from +1 to −1. (+1/−1) isn't settled: at a charge of 0, the study in r²SCAN, with self-interaction taken out, traps its hole, and the hybrid binds it less than that study does, and by under 0.6 eV if at all, on a structure from that study. Whatever that state's energy, the charges +1 and −1 cross 0.32 eV above the valence-band top and 3.09 eV below the conduction-band bottom, so the acceptor level is at least that deep. The charge of +1 may not be stable at all, since the state at a charge of 0 may lie lower.", "Counting from the valence-band top, the study from r²SCAN's energies, in the same gap, has (0/−1) at 0.47 eV. That study's energy at a charge of 0 isn't plain r²SCAN's, whose self-interaction tends to spread a carrier. The trapped hole's energy is taken from its orbital, as calculated in the same structure without that carrier.", "At a charge of −1, it has 6 S at 2.84 to 2.90 Å, where Ca had 6 S at 2.85 Å. At a charge of +1, it has 6 S at 2.50 to 3.01 Å, where Ca had 6 S at 2.85 Å, and lies 0.5 Å off the site, and 2 S atoms have moved 1.0 Å towards the defect's site, and two S have formed a bond of 2.13 Å.", "With self-interaction taken out, the study in r²SCAN traps a hole 0.47 eV from the valence-band top, at a charge of 0. Methods can differ by half an eV or more on such a carrier, even on one structure.", "These further numbers aren't settled. A state at a charge of 0 isn't counted, since a carrier is bound less than in r²SCAN with its self-interaction taken out. If it is counted, then by HSE06's own states, at +1, 0 and −1, the metastable (0/−1) lies 0.10 eV above the valence-band top. The energy of so spread a hole depends on the cell. At its one k-point, the perfect crystal's highest filled level lies 0.19 eV below the valence-band top, and the hole gains up to 0.10 eV by exchange with itself.", "No starting structure put a second hole into the first one's distortion, so a state with two may lie lower than any here, which would deepen its level or add one.", "HSE06 often makes so wide a gap too narrow, by a few tenths of an eV or, in the widest, by over 2 eV, so levels may lie further from one edge or both than is given, and one just inside the true gap may be missed."]}, "run_times": {"this_property": ["Our DFT code, r²SCAN single point (2 atoms, 6×6×6 k-mesh): 4 s on 4 vCPUs (AMD EPYC).", "Our DFT code, HSE06 single point (2 atoms, 6×6×6 k-mesh): 4 s on 16 vCPUs (AMD EPYC).", "Our DFT code, r²SCAN single point with band energies (2 atoms, 7×7×7 k-mesh, bands at 4 k-points): 4 s on 4 vCPUs (AMD EPYC).", "Our DFT code, r²SCAN DFPT Γ-point phonons, permittivity and Born charges with their ground state (2 atoms, 6×6×6 k-mesh, further k-points of its own for the field's response): 8 s on 4 vCPUs (AMD EPYC).", "pydefect, finite-size charge corrections, 17 runs: 1 to 3 s each on 4 vCPUs, summing to 34 s.", "Its runs, timed or not, include those on the perfect crystal, and the semilocal search for the defect's structures."]}}